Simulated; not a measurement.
{"formula": "SrCu2GaSe4", "space_group": "I-42m", "property": "plasma frequency and Fermi velocity", "method": {"name": "r²SCAN", "program": "The DFT code and BoltzTraP2 26.3.1", "known_error": "In our tests on 28 metals, its plasma frequencies missed the measured ones by 13% in the median and were mostly too high, most of all in the magnets Fe and FeSn, at 1.7 and 2.6 times the measured."}, "notes": ["BoltzTraP2 interpolated the bands from 114 irreducible k-points. The sums over the Fermi surface are at 300 K, without spin–orbit coupling. The plasma frequency is Drude's, unscreened. All electrons are taken to have one mean free path λ, which isn't calculated. Correlations that make electrons heavier are left out."], "structure": {"cell": {"a": 6.716, "c": 8.078}, "sites": [["Sr", "2a", 0, 0, 0], ["Cu", "4d", 0, 0.5, 0.25], ["Ga", "2b", 0, 0, 0.5], ["Se", "8i", 0.2054, 0.2054, 0.3258]], "relaxed_in": "r²SCAN", "starting_structure": "a calculated one from the Alexandria database"}, "values": {"plasma_frequency_eV": 1.95, "rms_fermi_velocity_1e5_m_per_s": 2.53, "resistivity_times_mean_free_path_1e-16_ohm_m2": 37.2, "lowest_plasma_frequency_eV": 1.49, "highest_plasma_frequency_eV": 2.15, "resistivity_times_mean_free_path_along_best_axis_1e-16_ohm_m2": 31.2, "resistivity_times_mean_free_path_along_worst_axis_1e-16_ohm_m2": 59.9}, "ground_state": {"method": "r²SCAN", "program": "dft", "energy_above_hull_meV_per_atom": 76, "magnetic_order": "none"}, "notes_on_the_results": {"notes": ["The plasma frequency is 2.15 eV in the ab plane and 1.49 along c, with a root mean square of 1.95. On their own k-mesh, these sums have 0.52 states per eV and atom at the Fermi level.", "The resistivity times λ is 31.2 × 10⁻¹⁶ Ω m² in the ab plane and 59.9 along c, with a harmonic mean of 37.2."]}, "run_times": {"this_property": ["r²SCAN single point with band energies, 2 runs (8 atoms, 7×7×7 k-mesh): 23 s (bands at 46 k-points) and 33 s (bands at 114 k-points) on 4 vCPUs (AMD EPYC).", "r²SCAN single point with band energies (8 atoms, 7×7×7 k-mesh, bands at 320 k-points): 18 s on 16 vCPUs (AMD EPYC).", "BoltzTraP2, band interpolation and Boltzmann transport, 2 runs (8 atoms, 2 bands): 2 s (114 irreducible k-points) and 3 s (46 irreducible k-points) on 4 vCPUs (AMD EPYC).", "Together these used 8.9 vCPU-minutes."]}}